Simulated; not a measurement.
{"formula": "Sr3GaSb", "space_group": "C2/m", "property": "electric field gradients and quadrupole couplings", "method": {"name": "r²SCAN+rVV10", "program": "dft", "known_error": "In our tests on 74 crystals, 83 quadrupole couplings of various elements lay typically 10% from the measured ones, and within 25% four times in five, though small ones can be far off."}, "notes": ["The gradients are for atoms at rest. Vzz is the tensor's principal value of largest size. A coupling is the size of eQVzz/h, for the isotope's tabulated quadrupole moment Q (Stone, IAEA, INDC(NDS)-0833, 2021). A site's number counts its element's sites in the structure's order.", "Spin–orbit coupling is left out, which can move the gradients at and beside Sb. In our tests it moved some heavy elements' by next to nothing, and Bi's in Bi₂Se₃ by over half."], "caution": "Some of these results are doubtful; see the notes after them.", "structure": {"cell": {"a": 17.31, "b": 4.504, "c": 9.279, "beta": 94.98}, "sites": [["Sr", "4i", 0.0498, 0, 0.1716], ["Sr", "4i", 0.2408, 0, 0.8157], ["Sr", "4i", 0.3931, 0, 0.4322], ["Ga", "4i", 0.2124, 0, 0.4376], ["Sb", "4i", 0.3913, 0, 0.0755]], "relaxed_in": "r²SCAN+rVV10", "starting_structure": "a calculated one from the Alexandria database"}, "values": {"sites": {"Sr1": {"Vzz_1e21_V_per_m2": -1.31, "asymmetry": 0.72, "isotope": "87Sr", "quadrupole_coupling_size_MHz": 9.62, "highest_NQR_line_MHz": 1.54}, "Sr2": {"Vzz_1e21_V_per_m2": 2.12, "asymmetry": 0.12, "isotope": "87Sr", "quadrupole_coupling_size_MHz": 15.7, "highest_NQR_line_MHz": 2.61}, "Sr3": {"Vzz_1e21_V_per_m2": 3.88, "asymmetry": 0.07, "isotope": "87Sr", "quadrupole_coupling_size_MHz": 28.6, "highest_NQR_line_MHz": 4.77}, "Ga": {"Vzz_1e21_V_per_m2": -2.71, "asymmetry": 0.22, "isotope": "69Ga", "quadrupole_coupling_size_MHz": 11.2, "highest_NQR_line_MHz": 5.66}, "Sb": {"Vzz_1e21_V_per_m2": 6.98, "asymmetry": 0.39, "Vzz_axis": "towards a neighbouring Sr", "isotope": "121Sb", "quadrupole_coupling_size_MHz": 91.7, "highest_NQR_line_MHz": 26.7}}}, "ground_state": {"method": "r²SCAN+rVV10", "program": "dft", "energy_above_hull_meV_per_atom": 117, "magnetic_order": "none"}, "notes_on_the_results": {"notes": ["By Löwdin's projections, Sb's p orbital along the axis of Vzz holds 1.31 electrons, and the two across it 1.34 each on average. These counts move charge from anions to cations, so they compare only between sites with like neighbours, and to about 0.03 electron. In our tests an imbalance of under 0.2 electron followed the gradient poorly.", "At Sr1, Sr2, Sr3 and Ga, a coarser mesh of k-points may change the gradient by up to a quarter, or by 0.04 × 10²¹ V/m² where it is small."]}, "run_times": {"this_property": ["r²SCAN+rVV10 single point with electric field gradients, 2 runs (10 atoms): 23 s (576 k-points) and 42 s (1,250 k-points) on 16 vCPUs (AMD EPYC).", "r²SCAN+rVV10 single point (10 atoms, 270 k-points): 12 s on 16 vCPUs (AMD EPYC).", "Together these used 21 vCPU-minutes."]}}